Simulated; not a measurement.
{"formula": "HfTi5Pt6", "space_group": "Cmmm", "property": "a calculation that gave no result", "of": {"calculation": "magnetocrystalline anisotropy", "settings": {"functional": "r2SCAN", "self-consistent": false}}, "method": {"name": "magnetocrystalline anisotropy, for the crystal as relaxed in r²SCAN", "program": "dft"}, "notes": ["The remaining notes are on the crystal's structure and ground state.", "r²SCAN can give a metal moments that are too large, or that the real one lacks, and can choose the wrong order."], "structure": {"cell": {"a": 4.019, "b": 12.06, "c": 7.808}, "sites": [["Hf", "2a", 0, 0, 0], ["Ti", "2d", 0, 0, 0.5], ["Ti", "4i", 0, 0.3247, 0], ["Ti", "4j", 0, 0.3339, 0.5], ["Pt", "4l", 0, 0.5, 0.2529], ["Pt", "8n", 0, 0.1674, 0.2544]], "relaxed_in": "r²SCAN", "starting_structure": "a calculated one from the Alexandria database"}, "ground_state": {"method": "r²SCAN", "program": "dft", "energy_above_hull_meV_per_atom": 53, "magnetic_order": "ferrimagnetic"}, "notes_on_the_results": {"notes": ["The anisotropy is not settled, since the spins' response to spin–orbit coupling could not be solved."]}, "run_times": {"this_calculation": ["r²SCAN single point with force-theorem magnetic anisotropy, stopped by an error (12 atoms, 270 k-points, spin-polarised): 65 s on 16 vCPUs (Intel Xeon)."]}}